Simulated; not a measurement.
{"material": "amorphous As₅Te₅₈S₃₇", "nominal_atomic_percent": {"As": 5.0, "S": 37.0, "Te": 58.0}, "how_its_cells_were_made": "A learned potential (a NEP) cooled 6 melts of about 100 atoms (starting temperature 1200 K) at 0.7 K/ps, under 0.3 GPa, and another, PET-MAD, annealed them. VASP, in r²SCAN+rVV10 without spin, then relaxed each glass's atoms and volume at 0 K. The melts were cooled under a load, which was chosen to bring six trial glasses near their measured densities. So fast a quench leaves more disorder than a real glass has, and the composition may really crystallise or unmix.", "cell": "Number 3 of 5. One cell's values scatter about the glass's.", "atoms_in_the_cell": {"As": 4, "S": 37, "Te": 58}, "structure": {"method": "A learned potential's quench, last relaxed in r²SCAN+rVV10 by our DFT code.", "cubic_cell_side_angstrom": 14.622, "positions_angstrom": {"As": [[10.08, 12.17, 0.76], [7.57, 0.95, 4.86], [0.81, 10.88, 3.38], [7.6, 4.19, 10.37]], "S": [[1.96, 11.02, 1.41], [12.8, 5.16, 8.14], [14.4, 12.57, 10.97], [12.36, 11.95, 1.22], [9.92, 10.0, 14.43], [5.14, 13.72, 11.27], [5.41, 11.74, 6.27], [6.61, 13.69, 3.85], [4.94, 13.18, 4.93], [10.39, 9.52, 7.58], [9.86, 0.42, 2.03], [1.38, 12.85, 4.27], [6.63, 0.45, 10.96], [2.54, 9.66, 6.38], [8.89, 2.66, 11.47], [11.99, 14.22, 7.59], [8.76, 10.03, 6.43], [9.94, 6.97, 12.32], [11.8, 6.02, 9.73], [7.29, 4.31, 5.08], [8.6, 6.05, 7.94], [8.06, 9.43, 0.4], [7.14, 9.04, 7.17], [6.91, 13.76, 0.12], [0.13, 5.09, 8.69], [8.49, 4.04, 8.22], [6.74, 0.8, 6.94], [0.39, 6.29, 14.04], [2.58, 9.56, 4.36], [9.46, 14.4, 5.31], [9.26, 4.05, 4.62], [5.79, 4.48, 14.53], [0.21, 1.86, 13.02], [7.81, 11.99, 9.24], [10.42, 13.35, 13.52], [10.23, 14.15, 10.12], [10.94, 11.11, 8.78]], "Te": [[13.78, 9.84, 13.47], [4.23, 3.57, 3.09], [4.48, 1.53, 6.35], [5.43, 2.61, 10.72], [11.25, 3.26, 11.06], [12.43, 4.19, 4.05], [11.35, 7.21, 14.2], [8.75, 12.7, 11.58], [1.07, 11.38, 9.29], [6.0, 7.66, 12.49], [4.22, 7.66, 1.48], [14.42, 1.8, 7.15], [6.53, 4.77, 2.27], [1.3, 1.23, 9.39], [13.81, 10.37, 6.29], [5.04, 12.59, 1.02], [2.63, 5.91, 2.85], [10.66, 6.2, 4.92], [4.99, 10.52, 13.87], [1.24, 8.74, 0.55], [10.48, 10.4, 11.08], [7.36, 9.9, 10.6], [5.22, 12.88, 8.73], [13.29, 14.11, 0.62], [4.67, 9.98, 9.47], [4.99, 6.89, 10.0], [0.75, 12.32, 13.2], [4.38, 3.99, 7.87], [2.6, 5.39, 13.8], [11.67, 8.56, 3.38], [5.62, 9.18, 3.43], [2.69, 5.22, 11.01], [6.33, 1.63, 14.56], [2.5, 14.39, 2.42], [12.21, 0.87, 2.73], [13.87, 5.3, 1.99], [12.63, 8.33, 9.65], [2.44, 13.46, 7.96], [0.07, 3.52, 10.93], [7.14, 6.77, 5.97], [0.82, 1.89, 3.05], [0.2, 8.43, 11.25], [11.9, 11.4, 4.68], [7.82, 5.76, 13.45], [10.76, 1.38, 6.6], [13.68, 7.73, 5.19], [2.2, 0.57, 12.61], [1.39, 7.62, 7.43], [9.68, 1.39, 14.46], [8.13, 8.37, 2.68], [3.13, 10.84, 11.75], [12.27, 4.51, 14.32], [3.97, 6.5, 6.66], [13.6, 13.53, 5.82], [12.02, 0.55, 11.27], [1.65, 3.08, 5.48], [3.55, 1.74, 0.34], [9.8, 4.0, 0.88]]}}, "density": {"method": "The volume that VASP's r²SCAN+rVV10 gave after the learned potential's quench.", "known_error": "It was about 4% under the measured density in 32 chalcogenide glasses and films.", "g_per_cm3": 4.72}, "thermal_conductivity": {"method": "Calculated by the harmonic theory of Allen and Feldman, in r²SCAN+rVV10 without spin, by our plane-wave PAW DFT code. That relaxed the cell's atoms again at its volume, to 0.003 eV/Å, and found its force constants by perturbation theory, at 300 eV and Γ. They were interpolated to 4×4×4 wavevectors. The long-ranged forces of the Born charges are left out in this cell, where the filled and empty levels at that k-point, which may be a defect's, lie within 0.5 eV, and the levels there are smeared by 0.05 eV. A mode's diffusivity sums its couplings to the others by the heat flux, and we gave that sum's delta function a Gaussian's standard deviation of 0.35 meV, which is four spacings of the lower half of the modes. The modes have Bose–Einstein statistics, and the structure is frozen at every temperature. Anharmonicity, the long free paths of sound waves, any electrons' heat and a film's interfaces are left out.", "known_error": "It usually reads low, and it failed its check on changes. For about 35 chalcogenide glasses and films at room temperature, it gave a median of about 0.75 of the measured value, and 0.6 to 1.15 for eight in ten. Most bulk selenides read about 0.7, as did Ge₂Sb₂Te₅, the best-measured film, while one laboratory's films and two Te-rich glasses mostly read high. It followed the changes among bulk Ge–Ga–Se glasses, but among like tellurides it did worse than assuming none. Other temperatures are unchecked, and many such glasses soften or crystallise below 600 K.", "cautions": ["Some of these results are doubtful; see the notes after them."], "at_300_k_w_per_m_k": 0.152, "along_x_y_and_z_at_300_k_w_per_m_k": [0.151, 0.172, 0.132], "by_temperature_w_per_m_k": {"100 K": 0.141, "150 K": 0.147, "200 K": 0.15, "250 K": 0.151, "300 K": 0.152, "400 K": 0.152, "500 K": 0.153, "600 K": 0.153}, "notes_on_the_results": {"cautions": ["In this cell, some interpolated modes away from Γ are imaginary, and are left out."]}}, "notes_on_the_results": {"remarks": ["One melt gave no relaxation. The relaxation stalled."]}, "run_times": ["r²SCAN+rVV10 relaxation, perturbation theory and Allen–Feldman sums in our DFT code (99 atoms): 1,050 s on 16 vCPUs (AMD EPYC)."]}